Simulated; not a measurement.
{"series": "on amorphous InGaZnO₄ with 6.9 OH per nm²: first TiL₄ binds at O–H and loses L as HL; and in this step the grafted group loses L as HL to another O–H", "what_changes": "the ligand L", "about": "These values are gathered from the members' own records, and the series may have further members that aren't given here. A pair of members is compared in the methods that have both. The methods disagree on it if two put it in opposite orders, each by more than any stated margin, and it's otherwise too close to tell if one is within that margin. Signs are counted likewise. A percentage is null where the mean size is within the margin. Agreement between methods doesn't show that they're right.", "quantities": [{"quantity": "the barrier from the lowest earlier minimum on the surface to the saddle, in eV", "methods_and_checks": ["Plane-wave PAW DFT on slabs in VASP 6.6.1, with no zero-point terms. A learned potential proposed the structures, r²SCAN+rVV10 converged them, and any other method is a single point on those. This sort of step missed our check against measurements. Against 4 measured apparent activation energies, of silanes with silica's OH and of water with Al–CH₃, with zero-point terms added, r²SCAN+rVV10 was off by 0.27 eV on average (31% of their mean size), and too low in 2. On the same structures the error was 0.26 eV (30%) in HSE06-D3(BJ), 0.28 eV (33%) in rev-vdW-DF2, 0.48 eV (56%) in RPBE. Of 5 differences over 0.3 eV between those cases, r²SCAN+rVV10 had the right sign in 3, and was off by 0.45 eV (55%) on average. One reference was measured in supercritical CO₂, and one is our slope through two measured rates. No barrier of a metal precursor, or on a nitride, was checked. As a rough test of energies, one molecule's ligand exchanges in r²SCAN+rVV10 released this share of a whole cycle's measured heat, which includes the film's condensation: 72% for Al₂O₃. These checks, and any counts of repeated searches, are from calculations in our DFT code, another code. On our DFT code's structures for 81 cases, VASP's barriers and energies differed from that code's by a mean 0.016 eV in r²SCAN+rVV10 (1.4% of their mean size), by 0.009 eV or less in HSE06-D3(BJ) and RPBE (under 1%), and by 0.031 eV in rev-vdW-DF2 (3%). In the 38 quickest of 64 cases that were repeated whole, r²SCAN+rVV10's values differed by a median 0.013 eV (1%). But three of those searches ended with another path or site, and had values up to fourfold, or 1.5 eV, apart. RPBE has no dispersion term, so can put a state that dispersion binds, as it does a large adsorbed molecule, far too high. The methods' agreement is therefore also counted without it."], "members": [{"member": "Cl", "note": "It lies at whichever site of one amorphous patch its own search chose, so a difference from another member can be that of their sites.", "r²SCAN+rVV10": 0.74, "HSE06-D3(BJ)": 0.58, "rev-vdW-DF2": 0.6, "RPBE": 0.18}, {"member": "NMe₂", "note": "Its own record lists a doubt. Its largest rise ends at a product far above its lowest. It lies at whichever site of one amorphous patch its own search chose, so a difference from another member can be that of their sites.", "r²SCAN+rVV10": 1.22, "HSE06-D3(BJ)": 1.38, "rev-vdW-DF2": 1.23, "RPBE": 1.55}], "agreement": {"margin": 0.03, "all methods but RPBE": {"on_each_member's_sign": {"agree": 2, "disagree": 0}, "on_each_pair's_order": {"agree": 1, "disagree": 0}}, "all methods": {"on_each_member's_sign": {"agree": 2, "disagree": 0}, "on_each_pair's_order": {"agree": 1, "disagree": 0}}, "HSE06-D3(BJ) against r²SCAN+rVV10": {"on_each_member's_sign": {"agree": 2, "disagree": 0}, "on_each_pair's_order": {"agree": 1, "disagree": 0}, "mean_difference": 0.0, "mean_absolute_difference_as_percent_of_the_mean_size": 16.3, "mean_absolute_difference_in_changes_between_members_as_percent_of_their_mean_size": 66.7}, "rev-vdW-DF2 against r²SCAN+rVV10": {"on_each_member's_sign": {"agree": 2, "disagree": 0}, "on_each_pair's_order": {"agree": 1, "disagree": 0}, "mean_difference": -0.065, "mean_absolute_difference_as_percent_of_the_mean_size": 7.7, "mean_absolute_difference_in_changes_between_members_as_percent_of_their_mean_size": 31.3}, "RPBE against r²SCAN+rVV10": {"on_each_member's_sign": {"agree": 2, "disagree": 0}, "on_each_pair's_order": {"agree": 1, "disagree": 0}, "mean_difference": -0.115, "mean_absolute_difference_as_percent_of_the_mean_size": 45.4, "mean_absolute_difference_in_changes_between_members_as_percent_of_their_mean_size": 185.4}}}, {"quantity": "the largest rise on the whole way from the reactants to the products, any desorption included, in eV", "methods_and_checks": ["Plane-wave PAW DFT on slabs in VASP 6.6.1, with no zero-point terms. A learned potential proposed the structures, r²SCAN+rVV10 converged them, and any other method is a single point on those. This sort of step missed our check against measurements. Against 4 measured apparent activation energies, of silanes with silica's OH and of water with Al–CH₃, with zero-point terms added, r²SCAN+rVV10 was off by 0.27 eV on average (31% of their mean size), and too low in 2. On the same structures the error was 0.26 eV (30%) in HSE06-D3(BJ), 0.28 eV (33%) in rev-vdW-DF2, 0.48 eV (56%) in RPBE. Of 5 differences over 0.3 eV between those cases, r²SCAN+rVV10 had the right sign in 3, and was off by 0.45 eV (55%) on average. One reference was measured in supercritical CO₂, and one is our slope through two measured rates. No barrier of a metal precursor, or on a nitride, was checked. As a rough test of energies, one molecule's ligand exchanges in r²SCAN+rVV10 released this share of a whole cycle's measured heat, which includes the film's condensation: 72% for Al₂O₃. These checks, and any counts of repeated searches, are from calculations in our DFT code, another code. On our DFT code's structures for 81 cases, VASP's barriers and energies differed from that code's by a mean 0.016 eV in r²SCAN+rVV10 (1.4% of their mean size), by 0.009 eV or less in HSE06-D3(BJ) and RPBE (under 1%), and by 0.031 eV in rev-vdW-DF2 (3%). In the 38 quickest of 64 cases that were repeated whole, r²SCAN+rVV10's values differed by a median 0.013 eV (1%). But three of those searches ended with another path or site, and had values up to fourfold, or 1.5 eV, apart. RPBE has no dispersion term, so can put a state that dispersion binds, as it does a large adsorbed molecule, far too high. The methods' agreement is therefore also counted without it."], "members": [{"member": "Cl", "note": "It lies at whichever site of one amorphous patch its own search chose, so a difference from another member can be that of their sites.", "r²SCAN+rVV10": 0.91, "HSE06-D3(BJ)": 0.77, "rev-vdW-DF2": 0.69, "RPBE": 0.18}, {"member": "NMe₂", "note": "Its own record lists a doubt. Its largest rise ends at a product far above its lowest. It lies at whichever site of one amorphous patch its own search chose, so a difference from another member can be that of their sites.", "r²SCAN+rVV10": 1.67, "HSE06-D3(BJ)": 1.57, "rev-vdW-DF2": 1.38, "RPBE": 1.55}], "agreement": {"margin": 0.03, "all methods but RPBE": {"on_each_member's_sign": {"agree": 2, "disagree": 0}, "on_each_pair's_order": {"agree": 1, "disagree": 0}}, "all methods": {"on_each_member's_sign": {"agree": 2, "disagree": 0}, "on_each_pair's_order": {"agree": 1, "disagree": 0}}, "HSE06-D3(BJ) against r²SCAN+rVV10": {"on_each_member's_sign": {"agree": 2, "disagree": 0}, "on_each_pair's_order": {"agree": 1, "disagree": 0}, "mean_difference": -0.12, "mean_absolute_difference_as_percent_of_the_mean_size": 9.3, "mean_absolute_difference_in_changes_between_members_as_percent_of_their_mean_size": 5.3}, "rev-vdW-DF2 against r²SCAN+rVV10": {"on_each_member's_sign": {"agree": 2, "disagree": 0}, "on_each_pair's_order": {"agree": 1, "disagree": 0}, "mean_difference": -0.255, "mean_absolute_difference_as_percent_of_the_mean_size": 19.8, "mean_absolute_difference_in_changes_between_members_as_percent_of_their_mean_size": 9.2}, "RPBE against r²SCAN+rVV10": {"on_each_member's_sign": {"agree": 2, "disagree": 0}, "on_each_pair's_order": {"agree": 1, "disagree": 0}, "mean_difference": -0.425, "mean_absolute_difference_as_percent_of_the_mean_size": 32.9, "mean_absolute_difference_in_changes_between_members_as_percent_of_their_mean_size": 80.3}}}, {"quantity": "the reaction energy, in eV", "methods_and_checks": ["Plane-wave PAW DFT on slabs in VASP 6.6.1, with no zero-point terms. A learned potential proposed the structures, r²SCAN+rVV10 converged them, and any other method is a single point on those. This sort of step missed our check against measurements. Against 4 measured apparent activation energies, of silanes with silica's OH and of water with Al–CH₃, with zero-point terms added, r²SCAN+rVV10 was off by 0.27 eV on average (31% of their mean size), and too low in 2. On the same structures the error was 0.26 eV (30%) in HSE06-D3(BJ), 0.28 eV (33%) in rev-vdW-DF2, 0.48 eV (56%) in RPBE. Of 5 differences over 0.3 eV between those cases, r²SCAN+rVV10 had the right sign in 3, and was off by 0.45 eV (55%) on average. One reference was measured in supercritical CO₂, and one is our slope through two measured rates. No barrier of a metal precursor, or on a nitride, was checked. As a rough test of energies, one molecule's ligand exchanges in r²SCAN+rVV10 released this share of a whole cycle's measured heat, which includes the film's condensation: 72% for Al₂O₃. These checks, and any counts of repeated searches, are from calculations in our DFT code, another code. On our DFT code's structures for 81 cases, VASP's barriers and energies differed from that code's by a mean 0.016 eV in r²SCAN+rVV10 (1.4% of their mean size), by 0.009 eV or less in HSE06-D3(BJ) and RPBE (under 1%), and by 0.031 eV in rev-vdW-DF2 (3%). In the 38 quickest of 64 cases that were repeated whole, r²SCAN+rVV10's values differed by a median 0.013 eV (1%). But three of those searches ended with another path or site, and had values up to fourfold, or 1.5 eV, apart. RPBE has no dispersion term, so can put a state that dispersion binds, as it does a large adsorbed molecule, far too high. The methods' agreement is therefore also counted without it."], "members": [{"member": "Cl", "note": "It lies at whichever site of one amorphous patch its own search chose, so a difference from another member can be that of their sites.", "r²SCAN+rVV10": 0.91, "HSE06-D3(BJ)": 0.77, "rev-vdW-DF2": 0.69, "RPBE": -0.09}, {"member": "NMe₂", "note": "Its own record lists a doubt. In RPBE another of its products lies lower. Its largest rise ends at a product far above its lowest. It lies at whichever site of one amorphous patch its own search chose, so a difference from another member can be that of their sites.", "r²SCAN+rVV10": 0.99, "HSE06-D3(BJ)": 1.02, "rev-vdW-DF2": 0.93, "RPBE": 0.37}], "agreement": {"margin": 0.03, "all methods but RPBE": {"on_each_member's_sign": {"agree": 2, "disagree": 0}, "on_each_pair's_order": {"agree": 1, "disagree": 0}}, "all methods": {"on_each_member's_sign": {"agree": 1, "disagree": 1}, "on_each_pair's_order": {"agree": 1, "disagree": 0}}, "HSE06-D3(BJ) against r²SCAN+rVV10": {"on_each_member's_sign": {"agree": 2, "disagree": 0}, "on_each_pair's_order": {"agree": 1, "disagree": 0}, "mean_difference": -0.055, "mean_absolute_difference_as_percent_of_the_mean_size": 8.9, "mean_absolute_difference_in_changes_between_members_as_percent_of_their_mean_size": 212.5}, "rev-vdW-DF2 against r²SCAN+rVV10": {"on_each_member's_sign": {"agree": 2, "disagree": 0}, "on_each_pair's_order": {"agree": 1, "disagree": 0}, "mean_difference": -0.14, "mean_absolute_difference_as_percent_of_the_mean_size": 14.7, "mean_absolute_difference_in_changes_between_members_as_percent_of_their_mean_size": 200.0}, "RPBE against r²SCAN+rVV10": {"on_each_member's_sign": {"agree": 1, "disagree": 1}, "on_each_pair's_order": {"agree": 1, "disagree": 0}, "mean_difference": -0.81, "mean_absolute_difference_as_percent_of_the_mean_size": 85.3, "mean_absolute_difference_in_changes_between_members_as_percent_of_their_mean_size": 475.0}}}]}